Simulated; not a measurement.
{"formula": "Ni2Ir", "space_group": "Cm", "property": "relaxed structure and formation energy", "method": {"name": "r²SCAN", "program": "dft", "known_error": "On magnetic metals in our tests, it missed measured formation enthalpies by 0.08 eV per atom and volumes by 2% on average. Its competing phases and elements may have used any of our builds. Put on one zero, their energies agreed within 0.13 meV per atom in nine of ten, but about one magnetic run in fifty ended in another state."}, "notes": ["A learned potential took the relaxation's first steps, and DFT finished it. No distortion of lower symmetry was looked for, except any that an order of spins or orbitals brings, so the crystal may be unstable against one.", "The values with spin–orbit coupling rest on a further run, with no atom moved and the spins started along c. All the others leave it out.", "The hull is built from a list of measured and predicted phases of these elements, in the same method. Most of those were relaxed by a learned potential and then loosely by DFT, which in a few left the potential's cell as it was.", "In our tests the cohesive energies of 22 transition metals missed by 0.4 eV per atom on average, and a compound carries its elements' errors in proportion.", "The states at the Fermi level are averaged over about 0.1 eV.", "A label such as Ni1 counts that element's sites, in the structure's order.", "The formation energy is relative to ferromagnetic fcc Ni and fcc Ir.", "r²SCAN can give a metal moments that are too large, or that the real one lacks, and can choose the wrong order."], "structure": {"cell": {"a": 9.392, "b": 2.632, "c": 6.056, "beta": 104.7}, "sites": [["Ni", "2a", 0, 0, 0], ["Ni", "2a", 0.0542, 0, 0.6141], ["Ni", "2a", 0.3353, 0, 0.6705], ["Ni", "2a", 0.6674, 0, 0.3463], ["Ir", "2a", 0.3896, 0, 0.2846], ["Ir", "2a", 0.7194, 0, 0.9409]], "relaxed_in": "r²SCAN", "before_relaxation": {"source": "a calculated one from the Alexandria database", "space_group": "Cm", "cell": {"a": 9.475, "b": 2.648, "c": 6.126, "beta": 104.69}, "sites": [["Ni", "2a", 0, 0, 0], ["Ni", "2a", 0.0531, 0, 0.6106], ["Ni", "2a", 0.3335, 0, 0.6681], ["Ni", "2a", 0.6659, 0, 0.3422], ["Ir", "2a", 0.388, 0, 0.2819], ["Ir", "2a", 0.7185, 0, 0.9372]]}}, "values": {"formation_energy_eV_per_atom": 0.047, "energy_above_hull_meV_per_atom": 61, "cohesive_energy_eV_per_atom": 5.43, "band_gap_eV": 0.0, "states_at_fermi_level_per_eV_per_atom": 1.14, "unenhanced_sommerfeld_coefficient_mJ_per_K2_per_mol_of_atoms": 2.7, "density_g_per_cm3": 14.2, "volume_Å3_per_atom": 12.07, "magnetic_order": "ferromagnetic", "kind_of_order_is_decided_in_this_method": true, "net_moment_μB_per_formula_unit": 2.27, "formation_energy_with_spin_orbit_eV_per_atom": 0.038, "band_gap_with_spin_orbit_eV": 0.0, "states_at_fermi_level_with_spin_orbit_per_eV_per_atom": 1.19, "dimensions_of_bonding": 3, "is_polar": true, "nearest_neighbours_Å": {"Ni–Ir": 2.51, "Ni–Ni": 2.52}, "neighbours": {"Ni1": "7 Ni (1 at 2.52, 2 at 2.56 and 4 at 2.63 Å) and 5 Ir (2 at 2.55, 1 at 2.57 and 2 at 2.59 Å) [anticuboctahedron]", "Ni2": "8 Ni at 2.52 to 2.63 Å and 4 Ir (2 at 2.55 and 2 at 2.56 Å) [anticuboctahedron]", "Ni3": "3 Ir (1 at 2.51 and 2 at 2.55 Å) and 9 Ni at 2.54 to 2.63 Å [anticuboctahedron]", "Ni4": "8 Ni (2 at 2.52, 2 at 2.55 and 4 at 2.63 Å) and 4 Ir (1 at 2.54, 2 at 2.57 and 1 at 2.62 Å) [anticuboctahedron]", "Ir1": "8 Ni at 2.51 to 2.59 Å and 4 Ir at 2.63 Å [anticuboctahedron]", "Ir2": "8 Ni (6 at 2.55, 1 at 2.57 and 1 at 2.62 Å) and 4 Ir at 2.63 Å [anticuboctahedron]"}, "lowest_mixture_of_other_formulas": [{"formula": "NiIr", "space_group": "I4_1/amd", "share_of_atoms": 0.667, "formation_energy_eV_per_atom": -0.021, "structure_is_from": "Alexandria"}, {"formula": "Ni", "share_of_atoms": 0.333}], "energy_above_that_mixture_meV_per_atom": 61}, "notes_on_the_results": {"notes": ["Another structure of this formula, one from Alexandria in space group Cmcm, lies 14 meV per atom below the crystal. That structure has a formation energy of 0.033 eV per atom and 11.9 Å³ per atom, and is listed with 6 atoms in its primitive cell. On its own mesh of k-points, that structure's gap is zero in r²SCAN."]}, "run_times": {"relaxation_and_ground_state": ["The learned potential PET-OMat, first guess at the structure, which DFT may not use (6 atoms): 9 s on 4 vCPUs (Intel Xeon).", "r²SCAN single point, 2 runs (6 atoms): 15 s (750 k-points, light settings) and 18 s (120 k-points, spin-polarised) on 4 vCPUs (AMD EPYC).", "r²SCAN single point, 48 runs (spin-polarised): from 13 s (6 atoms, 750 k-points, light settings) to 43 s (12 atoms, 576 k-points) on 16 vCPUs, summing to 17 min.", "r²SCAN relaxation, 4 runs (spin-polarised): from 15 s (6 atoms, 480 k-points, 2 steps) to 35 s (12 atoms, 324 k-points, 6 steps) on 16 vCPUs (AMD EPYC), summing to 1.7 min.", "r²SCAN single point, 4 runs (6 atoms, 750 k-points, spin-polarised, light settings): 90 s to 3.0 min each on 16 vCPUs (AMD EPYC), summing to 9.3 min.", "r²SCAN single point with band energies, 2 runs (6 atoms, 1,152 k-points, spin-polarised): 31 s (bands at 437 k-points) and 42 s (bands at 436 k-points) on 16 vCPUs (AMD EPYC).", "r²SCAN single point with density of states (6 atoms, 270 k-points, 2,160-point k-mesh for the density of states, spin-polarised): 29 s on 16 vCPUs (AMD EPYC).", "r²SCAN+SOC single point with density of states (6 atoms, 270 k-points, 2,160-point k-mesh for the density of states): 77 s on 16 vCPUs (AMD EPYC).", "Together these used 8.3 vCPU-hours."]}}